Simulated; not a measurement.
{"formula": "TiCoIrGa", "space_group": "F-43m", "property": "Mössbauer parameters", "of": {"nucleus": "193Ir"}, "method": {"name": "r²SCAN", "program": "dft", "known_error": "These runs use the DFT code's usual PAW data, as the ground state did."}, "notes": ["The hyperfine field rests on the calculated magnetic order, leaves out its orbital and dipolar parts, which can be as large, and isn't given as a value. It has hardly been tested at this nucleus, and may be several times off.", "Spin–orbit coupling is left out, which can move the gradients at and beside Ir. In our tests it moved some heavy elements' by next to nothing, and Bi's in Bi₂Se₃ by over half.", "The gradients are those of the magnetic state, whose order, uneven filling of the orbitals or slight distortion can give a site a gradient or an asymmetry that the structure's symmetry forbids.", "The remaining notes are on the crystal's structure and ground state.", "r²SCAN can give a metal moments that are too large, or that the real one lacks, and can choose the wrong order."], "structure": {"cell": {"a": 6.004}, "sites": [["Ti", "4a", 0, 0, 0], ["Co", "4c", 0.25, 0.25, 0.25], ["Ir", "4d", 0.75, 0.75, 0.75], ["Ga", "4b", 0.5, 0.5, 0.5]], "relaxed_in": "r²SCAN", "starting_structure": "a calculated one from the Alexandria database"}, "values": {"sites": {"Ir": {"isomer_shift_mm_per_s": 0.83, "quadrupole_splitting_mm_per_s": -0.1, "Vzz_1e21_V_per_m2": -0.64, "asymmetry": 0, "Vzz_axis": "along ⟨100⟩", "contact_hyperfine_field_T": null}}}, "ground_state": {"method": "r²SCAN", "program": "dft", "energy_above_hull_meV_per_atom": 0, "magnetic_order": "antiferromagnetic"}, "notes_on_the_results": {"notes": ["The parameters are for atoms at rest. Velocities are for the γ ray of 73 keV. The splitting has the sign of eQVzz, for the ground level's tabulated quadrupole moment Q of +751 mb (Stone, IAEA, INDC(NDS)-0833, 2021).", "At Ir the calculation gives a contact hyperfine field of size 19.2 T.", "By Löwdin's projections in the DFT code, Ir's d orbitals hold 8.07 electrons, and dxy + dx²−y² − (dxz + dyz)/2 − dz² is −0.01, with z along the axis of Vzz. These counts move charge from anions to cations, so they compare only between sites with like neighbours, and to about 0.03 electron. A positive imbalance makes Vzz more positive, but uneven p orbitals, which aren't counted, often outweigh it.", "The isomer shift is against Ir metal, from the density at the nucleus by a straight line that is fitted to the measured shifts of 7 sites. So few sites make the known error itself unsure, and five of them are complex ions, which we calculated in salts of our own choice.", "The structure's symmetry would allow no gradient at Ir, but the magnetic order, or a distortion too slight to be shown, breaks that symmetry.", "The remaining notes are on the crystal's structure and ground state.", "The crystal's relaxation began in space group I-4m2 with 4 atoms in the primitive cell, and ended within 0.03 Å of the higher symmetry of space group F-43m."]}, "run_times": {"this_property": ["r²SCAN single point with electric field gradients (8 atoms, 3,528 k-points, spin-polarised): 45 s on 16 vCPUs (Intel Xeon).", "r²SCAN single point with electric field gradients on a coarser k-mesh as a check (8 atoms, 1,694 k-points, spin-polarised): 4.8 min on 4 vCPUs (Intel Xeon).", "r²SCAN single point (8 atoms, 810 k-points, spin-polarised): 1.9 min on 4 vCPUs (AMD EPYC).", "Together these used 39 vCPU-minutes."]}}